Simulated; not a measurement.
{"title": "Selective deposition: a molecule's loss from a full layer of PhSH [benzenethiol] on bare W(110), by H₂ [hydrogen]", "notation": "A star marks what is bound to the surface. Where an atom or a bond is called the face's, it may be the layer's.", "scope": "Only a few sorts of loss were searched, and “the by-product” is whatever leaves the layer. The co-reactant has to react within the layer. Any that splits elsewhere on the metal and diffuses in is left out. No other isomer of what leaves was searched.", "series": [{"series": "Selective deposition: a molecule's loss from a layer of PhSH [benzenethiol] on each surface, by H₂ [hydrogen]", "what_changes": "the surface"}, {"series": "Selective deposition: a molecule's loss from a layer of each inhibitor on bare W(110), by H₂ [hydrogen]", "what_changes": "the inhibitor"}, {"series": "Selective deposition: a molecule's loss from a layer of PhSH [benzenethiol] on bare W(110), by each co-reactant", "what_changes": "the co-reactant"}], "method": {"slab": "The slab was cut from the bulk crystal, with 4 atomic layers. The lowest 2 are held at the bulk's places. Its pattern was then repeated in a wider cell. It carries a layer of C₆H₅S from PhSH, held by C–W and S–W bonds (PhSH → C₆H₅S* + ½ H₂), with 3 in the cell, or 2.0 per nm². Learned potentials proposed that packing, and it's full by our own criterion. For each sort of loss up to three molecules were tried, from the half that the potential finds better held (or the nearest pairs, for a disulfide), and the easiest is given. A weaker one may go sooner, and the last ones later. For this record DFT relaxed all but the 42 held atoms of the slab's 120 (W₈₄C₁₈H₁₅S₃), in a periodic cell of 12.94 by 12.94 Å at 118° (1.48 nm²) that is 25 Å high.", "dft": "Plane-wave PAW DFT, with a cutoff of 510 eV (around which the plane waves fade out), a 2×2 mesh of k-points shifted from Γ by 0.5 and 0.5 of a step, Gaussian smearing of 0.2 eV and a dipole correction. Each gas is one molecule in a box, at the same cutoff. Structures were converged on r²SCAN+rVV10's own forces, to 0.03 eV/Å unless a doubt says otherwise, by our optimiser, in which a learned potential only chooses the next point. Each energy is then a single point with a search for lower electronic states, magnetic ones included. The values in optB88-vdW, rev-vdW-DF2 and RPBE are such single points on r²SCAN+rVV10's structures, and not those methods' own minima or saddles. RPBE has no dispersion term, so can put a state that dispersion binds, as it does a large adsorbed molecule, far too high.", "search_for_poses": "The bound state is the lowest unreacted one that the searches for reactions met, so only places near the reacting sites were tried.", "search_for_reactions": "The sorts of reaction were chosen by rule, from the molecule's groups and the face's sites. Each was searched with the potential PET-MAD (PET-MAD-S 1.6, learned from r²SCAN without spin), with D3(BJ) added, from many docked starts at a few sites of each kind, by climbing from half-made bonds and by driving them. DFT followed the likeliest paths of the likeliest sorts, going by their tops and by how firmly their products are held. A product is its own path's unless its outcome says otherwise, and a lower one may lie at another site. A saddle has a negative curvature in DFT, and was followed down on both sides. No barrier was searched for between the gas, the bound state and a path's own start. A lower path, or another reaction altogether, may exist.", "warnings": "The optimiser's points go through the program's interface for dynamics, which can warn of a trajectory's energy whenever the search jumps to an unrelated structure. A real change of electronic state at a given structure shows against its single point, and is then listed as a doubt.", "states": "All of these are r²SCAN+rVV10's, unless a key names another method. An atom's number is its place in the cell, and a bonded neighbour is any atom within about 1.3 times the sum of the covalent radii, which at a saddle can be a mere contact. Energies count from the surface before the step, with any arriving gas far away. An imaginary wavenumber is from DFT's curvature along a direction that the optimiser's model gave, so its size is a lower limit. Where a molecule has no bound empty level, its LUMO is a state of its box. The dipole is the whole cell's, and is positive where its positive end is on top. Lists of vibrations hold the other atoms still, and so can give a smaller imaginary one. Positions are those of the molecule and the atoms that hold it, with the vacuum along +z."}, "known_errors": ["This method's transition states missed our check against measurements: r²SCAN+rVV10 put 18 of 19, mostly of small molecules on silicon and metals, lower against the gas than experiments do, and was off by 0.38 eV on average (76% of their mean size, or 3.7 decades in a rate at 250 °C), and rev-vdW-DF2 by 0.30 eV (59%). A second check judged r²SCAN+rVV10's mean errors by pass marks that we fixed beforehand. Its measurements are mostly of small molecules, and its desorptions mostly of weakly bound ones, near 200 K. The 55 free-energy barriers to desorption from metals were 22% off, mostly too high, which passes, but is no better than guessing one value for all (rev-vdW-DF2 was 30% off, mostly too low, and misses). Without Au and Ag r²SCAN+rVV10's error is 32%, which would miss. The 31 on bare oxides and graphite were 18% off, which passes (rev-vdW-DF2 was 29% off, and misses). The 20 prefactors of desorption were 1.5 decades off, mostly too high, which only just passes, but is no better than guessing one value for all. The 16 free-energy barriers to a first reaction on metals were 26% off, mostly too low, which misses (rev-vdW-DF2 was 26% off, mostly too low, and misses). The 14 free-energy barriers to a layer's decomposition on metals were 51% off, mostly too high, which misses, and is no better than guessing one value for all (rev-vdW-DF2 was 50% off, and misses). The worst was four times too high, in a perfect layer that left its fragments no free site, and 3 more layers gave no value. The 10 chances that a precursor reacts at a collision were 4.2 decades off, too high in 8, which misses, and is no better than guessing one value for all (rev-vdW-DF2 was 4.0 decades off, too high in 8, and misses). About half of those references are our estimates from the dose that saturates a face, whereas the calculation is for its best site. The 12 chances that H₂ or CH₄ reacts at a collision with a metal were 1.6 decades off, too high in 12, which passes (rev-vdW-DF2 was 1.0 decades off, too high in 10, and passes). The 43 full layers' densities were 27% off, which misses. On metals the outcome was right for 42 of 43 molecules that react on heating, and 18 of 27 that leave whole, which misses. Another 5 of its slowest cases hadn't ended. No rate was checked for a precursor of Mo, Ru or Hf, on a native oxide, or for any precursor on a layer.", "Outside the rates, energies are electronic ones, extrapolated to no smearing, with no zero-point, thermal or entropy terms and no spin–orbit coupling. They hold for this slab and coverage, and the slab's size wasn't varied for this case.", "The layer is one small, perfect patch, and its neighbours' rearranging adds noise to every energy. A molecule beside a gap, a step or an earlier loss may go much sooner. One that has made further bonds to the face or to its neighbours, which this layer leaves out, may go much later.", "These are calculated steps on ideal slabs, and no forecast of whether or where a film grows, even where the methods agree. A rule that we built on such steps called 22 of 50 published cases of selective deposition rightly (44%), where always saying “no selectivity” gets 25."], "doubts": ["Some of these results are doubtful; see the notes after them."], "binding": {"value": {"quantity": "adsorption energy, which is negative where it binds. With its sign turned it's the barrier to desorption, if none lies in the way of adsorption", "eV": {"r²SCAN+rVV10": -0.07, "optB88-vdW": -0.08, "rev-vdW-DF2": -0.06, "RPBE": 0.05}, "agreement": "The slab's 3 methods with dispersion agree on the sign, and span 0.02 eV, about a value near zero. RPBE, without dispersion, has the opposite sign to r²SCAN+rVV10."}, "held_by": "no bond or hydrogen bond, going by distances", "shortest_distances_Å": {"its H to the face's H": 2.34}, "states": {"the surface alone": {"bonded_neighbours_Å": {"H96": "C91 1.10", "H106": "C101 1.11"}, "bader_charges_e": {"H96": 0.02, "H106": 0.0}, "work_function_eV": 3.53, "dipole_e_Å": 1.25}, "the free molecule": {"bonded_neighbours_Å": {"H121": "H122 0.74"}, "bader_charges_e": {"H121": 0.0}, "homo_lumo_gap_eV": {"r²SCAN+rVV10": 10.91}}, "the bound molecule": {"bonded_neighbours_Å": {"H96": "C91 1.10", "H106": "C101 1.11", "H121": "H122 0.74"}, "bader_charges_e": {"H96": 0.02, "H106": 0.0, "H121": -0.01, "sum over the atoms from the gas": -0.01}, "work_function_eV": 3.52, "dipole_e_Å": 1.26}}, "vibrations": {"method": "r²SCAN+rVV10, harmonic, with imaginary wavenumbers written as negative", "moving_atoms": "H2", "zero_point_energy_less_the_reactants_eV": 0.04, "wavenumbers_per_cm": [4368, 264, 187, 150, 129, 54]}, "positions_Å": "C91 3.96 3.88 14.76; H96 4.44 2.95 15.07; C101 4.37 -1.74 14.61; H106 4.92 -0.82 14.88; H121 4.34 0.93 16.33; H122 4.49 0.87 17.05"}, "reactions": [{"sort": "the group's replacement by the co-reactant", "equation": "C₆H₅S* + H₂ → PhSH + H*", "reacting_bonds": {"where_the_path's_search_began": "at a W atom bonded to three C, one S and ten W, for the first molecule that was tried", "bonds_to_form": ["H122–S85"], "bonds_to_break": ["H121–H122"], "pairs_that_the_search_drew_together": ["H121–W64"], "bonds_free_to_break_or_stay": ["S85–W64", "S85–W81", "S85–W84", "C86–W64", "C87–W64", "C87–W65", "C88–W65", "C89–W65", "C89–W69", "C89–W70", "C90–W69", "C91–W64", "C91–W69"]}, "outcome": "Two saddles were found on the path. The path's end lies 0.18 eV above saddle 2. Another proposed path has a saddle 0.53 eV lower in r²SCAN+rVV10, but was passed over, as its product was poorer or its other stages higher or not found. The energy with all the products on the surface is that of intermediate 2, which lies below the path's end.", "values": [{"quantity": "barrier, from the bound molecule to the highest saddle", "eV": {"r²SCAN+rVV10": 1.0, "optB88-vdW": 1.02, "rev-vdW-DF2": 1.02, "RPBE": 1.04}, "agreement": "The slab's 3 methods with dispersion span 0.02 eV, or 2% of r²SCAN+rVV10's value."}, {"quantity": "energy of the highest saddle, from the reactants apart", "eV": {"r²SCAN+rVV10": 0.94, "optB88-vdW": 0.93, "rev-vdW-DF2": 0.96, "RPBE": 1.08}, "agreement": "The slab's 3 methods with dispersion agree on the sign, and span 0.03 eV, or 3% of r²SCAN+rVV10's value. RPBE, without dispersion, has the same sign as r²SCAN+rVV10."}, {"quantity": "largest rise to a saddle on the path itself, between the two states that give it in r²SCAN+rVV10", "definition": "The energy of saddle 2 less that of intermediate 1. It's the path's largest rise from a minimum to a later saddle.", "eV": {"r²SCAN+rVV10": 2.19, "optB88-vdW": 1.92, "rev-vdW-DF2": 2.02, "RPBE": 1.82}, "agreement": "The slab's 3 methods with dispersion span 0.27 eV, or 12% of r²SCAN+rVV10's value."}, {"quantity": "reaction energy with all the products on the surface, from the reactants apart", "eV": {"r²SCAN+rVV10": 0.91, "optB88-vdW": 0.9, "rev-vdW-DF2": 0.95, "RPBE": 1.0}, "agreement": "The slab's 3 methods with dispersion agree on the sign, and span 0.05 eV, or 5% of r²SCAN+rVV10's value. RPBE, without dispersion, has the same sign as r²SCAN+rVV10."}, {"quantity": "reaction energy with the by-product in the gas, from the reactants apart", "eV": {"r²SCAN+rVV10": 3.94, "optB88-vdW": 3.34, "rev-vdW-DF2": 3.61, "RPBE": 1.61}, "agreement": "The slab's 3 methods with dispersion agree on the sign, and span 0.60 eV, or 15% of r²SCAN+rVV10's value. RPBE, without dispersion, has the same sign as r²SCAN+rVV10."}, {"quantity": "desorption energy of the by-product, which includes the surface's relaxation afterwards, with no barrier searched for", "eV": {"r²SCAN+rVV10": 3.02, "optB88-vdW": 2.44, "rev-vdW-DF2": 2.67, "RPBE": 0.61}, "agreement": "The slab's 3 methods with dispersion agree on the sign, and span 0.58 eV, or 19% of r²SCAN+rVV10's value. RPBE, without dispersion, has the same sign as r²SCAN+rVV10."}], "notes": ["Where two minima follow each other on the path, the saddle between them wasn't located. They can differ in conformation or in bonding."], "states": [{"state": "the path's start", "is": "a minimum", "energy_eV": -0.07, "lengths_Å": {"H122–S85": 4.12, "H121–H122": 0.74, "H121–W64": 5.09, "S85–W64": 2.49, "S85–W81": 2.56, "S85–W84": 2.48, "C86–W64": 2.16, "C87–W64": 2.58, "C87–W65": 2.56, "C88–W65": 2.21, "C89–W65": 2.65, "C89–W69": 2.55, "C89–W70": 2.46, "C90–W69": 2.19, "C91–W64": 2.65, "C91–W69": 2.47}, "bonded_neighbours_Å": {"W64": "C86 2.16, C87 2.58, C91 2.65, S85 2.49, 10 W at 2.71 to 3.18", "W65": "C88 2.21, C87 2.56, C89 2.65, 10 W at 2.70 to 3.22", "W69": "C90 2.19, C91 2.47, C89 2.55, 10 W at 2.68 to 3.22", "W70": "C89 2.46, 10 W at 2.65 to 3.20", "W81": "S109 2.51, S85 2.56, 10 W at 2.75 to 3.19", "W84": "S85 2.48, 10 W at 2.68 to 3.15", "S85": "C86 1.82, W84 2.48, W64 2.49, W81 2.56", "C86": "C87 1.44, C91 1.45, S85 1.82, W64 2.16", "C87": "H92 1.09, C88 1.44, C86 1.44, W65 2.56, W64 2.58", "C88": "H93 1.08, C87 1.44, C89 1.47, W65 2.21", "C89": "H94 1.11, C90 1.47, C88 1.47, W70 2.46, W69 2.55, W65 2.65", "C90": "H95 1.08, C91 1.44, C89 1.47, W69 2.19", "C91": "H96 1.10, C90 1.44, C86 1.45, W69 2.47, W64 2.65", "H121": "H122 0.74", "H122": "H121 0.74"}, "bader_charges_e": {"W64": 0.37, "W65": 0.35, "W69": 0.33, "W70": 0.15, "W81": 0.31, "W84": 0.17, "S85": -0.49, "C86": -0.34, "C87": -0.17, "C88": -0.21, "C89": -0.3, "C90": -0.21, "C91": -0.2, "H121": -0.01, "H122": 0.0, "sum over the atoms from the gas": -0.01}, "work_function_eV": 3.52, "dipole_e_Å": 1.26}, {"state": "saddle 1", "is": "a saddle", "energy_eV": 0.69, "lengths_Å": {"H122–S85": 2.49, "H121–H122": 0.79, "H121–W64": 3.79, "S85–W64": 2.47, "S85–W81": 2.49, "S85–W84": 2.59, "C86–W64": 2.17, "C87–W64": 2.67, "C87–W65": 2.51, "C88–W65": 2.22, "C89–W65": 2.63, "C89–W69": 2.6, "C89–W70": 2.44, "C90–W69": 2.2, "C91–W64": 2.63, "C91–W69": 2.52}, "angles_deg": {"H121–H122–S85": 112, "W64–S85–H122": 104, "W81–S85–H122": 129, "W84–S85–H122": 55}, "imaginary_wavenumber_per_cm": 612, "bonded_neighbours_Å": {"W64": "C86 2.17, C91 2.63, C87 2.67, S85 2.47, 10 W at 2.72 to 3.18", "W65": "C88 2.22, C87 2.51, C89 2.63, 10 W at 2.69 to 3.23", "W69": "C90 2.20, C91 2.52, C89 2.60, 10 W at 2.67 to 3.23", "W70": "C89 2.44, 10 W at 2.65 to 3.20", "W81": "S85 2.49, S109 2.52, 10 W at 2.74 to 3.20", "W84": "S85 2.59, 10 W at 2.67 to 3.22", "S85": "C86 1.82, W64 2.47, W81 2.49, W84 2.59", "C86": "C87 1.44, C91 1.45, S85 1.82, W64 2.17", "C87": "H92 1.09, C88 1.43, C86 1.44, W65 2.51, W64 2.67", "C88": "H93 1.08, C87 1.43, C89 1.47, W65 2.22", "C89": "H94 1.11, C90 1.47, C88 1.47, W70 2.44, W69 2.60, W65 2.63", "C90": "H95 1.08, C91 1.44, C89 1.47, W69 2.20", "C91": "H96 1.09, C90 1.44, C86 1.45, W69 2.52, W64 2.63", "H121": "H122 0.79", "H122": "H121 0.79"}, "bader_charges_e": {"W64": 0.37, "W65": 0.33, "W69": 0.32, "W70": 0.15, "W81": 0.32, "W84": 0.22, "S85": -0.47, "C86": -0.34, "C87": -0.17, "C88": -0.2, "C89": -0.3, "C90": -0.21, "C91": -0.17, "H121": -0.05, "H122": -0.05}, "work_function_eV": 3.49, "dipole_e_Å": 1.29}, {"state": "intermediate 1", "is": "a minimum", "energy_eV": -1.26, "lengths_Å": {"H122–S85": 2.87, "H121–H122": 2.85, "H121–W64": 3.71, "S85–W64": 2.5, "S85–W81": 2.58, "S85–W84": 2.52, "C86–W64": 2.17, "C87–W64": 2.6, "C87–W65": 2.54, "C88–W65": 2.22, "C89–W65": 2.66, "C89–W69": 2.55, "C89–W70": 2.44, "C90–W69": 2.21, "C91–W64": 2.72, "C91–W69": 2.49}, "bonded_neighbours_Å": {"W64": "C86 2.17, C87 2.60, S85 2.50, 10 W at 2.70 to 3.21", "W65": "C88 2.22, C87 2.54, C89 2.66, 10 W at 2.70 to 3.24", "W69": "C90 2.21, C91 2.49, C89 2.55, 10 W at 2.68 to 3.24", "W70": "C89 2.44, 10 W at 2.65 to 3.21", "W81": "S109 2.51, S85 2.58, 10 W at 2.74 to 3.18", "W84": "H122 1.88, H121 2.05, S85 2.52, 10 W at 2.68 to 3.20", "S85": "C86 1.80, W64 2.50, W84 2.52, W81 2.58", "C86": "C87 1.44, C91 1.45, S85 1.80, W64 2.17", "C87": "H92 1.09, C88 1.44, C86 1.44, W65 2.54, W64 2.60", "C88": "H93 1.08, C87 1.44, C89 1.48, W65 2.22", "C89": "H94 1.11, C90 1.47, C88 1.48, W70 2.44, W69 2.55, W65 2.66", "C90": "H95 1.08, C91 1.43, C89 1.47, W69 2.21", "C91": "H96 1.09, C90 1.43, C86 1.45, W69 2.49", "H121": "W68 1.89, W67 2.02, W84 2.05", "H122": "W84 1.88, W80 1.96, W83 1.98"}, "bader_charges_e": {"W64": 0.35, "W65": 0.33, "W69": 0.32, "W70": 0.15, "W81": 0.32, "W84": 0.43, "S85": -0.45, "C86": -0.34, "C87": -0.17, "C88": -0.21, "C89": -0.31, "C90": -0.2, "C91": -0.17, "H121": -0.49, "H122": -0.46}, "work_function_eV": 3.48, "dipole_e_Å": 1.29, "other_bonds_since_the_reactants": "W67–H121, W68–H121, W80–H122, W83–H122, W84–H121 and W84–H122 formed"}, {"state": "saddle 2", "is": "a saddle", "energy_eV": 0.94, "lengths_Å": {"H122–S85": 1.41, "H121–H122": 3.34, "H121–W64": 3.67, "S85–W64": 3.36, "S85–W81": 3.8, "S85–W84": 3.28, "C86–W64": 2.16, "C87–W64": 2.53, "C87–W65": 2.61, "C88–W65": 2.21, "C89–W65": 2.6, "C89–W69": 2.57, "C89–W70": 2.47, "C90–W69": 2.18, "C91–W64": 2.65, "C91–W69": 2.39}, "angles_deg": {"H121–H122–S85": 76, "W64–S85–H122": 65, "W81–S85–H122": 28, "W84–S85–H122": 45}, "imaginary_wavenumber_per_cm": 54, "bonded_neighbours_Å": {"W64": "C86 2.16, C87 2.53, C91 2.65, 10 W at 2.71 to 3.18", "W65": "C88 2.21, C89 2.60, C87 2.61, 10 W at 2.72 to 3.19", "W69": "C90 2.18, C91 2.39, C89 2.57, 10 W at 2.68 to 3.18", "W70": "C89 2.47, 10 W at 2.66 to 3.19", "W81": "S109 2.50, 10 W at 2.68 to 3.16", "W84": "H121 2.06, 10 W at 2.67 to 3.21", "S85": "H122 1.41, C86 1.79", "C86": "C87 1.46, C91 1.48, S85 1.79, W64 2.16", "C87": "H92 1.09, C88 1.44, C86 1.46, W64 2.53, W65 2.61", "C88": "H93 1.08, C87 1.44, C89 1.47, W65 2.21", "C89": "H94 1.11, C90 1.47, C88 1.47, W70 2.47, W69 2.57, W65 2.60", "C90": "H95 1.08, C91 1.44, C89 1.47, W69 2.18", "C91": "H96 1.10, C90 1.44, C86 1.48, W69 2.39, W64 2.65", "H121": "W68 1.88, W67 2.00, W84 2.06", "H122": "S85 1.41"}, "bader_charges_e": {"W64": 0.35, "W65": 0.35, "W69": 0.34, "W70": 0.15, "W81": 0.16, "W84": 0.18, "S85": -0.09, "C86": -0.32, "C87": -0.17, "C88": -0.22, "C89": -0.3, "C90": -0.21, "C91": -0.25, "H121": -0.49, "H122": 0.01}, "work_function_eV": 3.71, "dipole_e_Å": 1.1, "other_bonds_since_the_reactants": "W67–H121 and W68–H121 formed"}, {"state": "intermediate 2", "is": "a minimum", "energy_eV": 0.91, "lengths_Å": {"H122–S85": 1.36, "H121–H122": 3.5, "H121–W64": 3.62, "S85–W64": 3.5, "S85–W81": 3.97, "S85–W84": 3.75, "C86–W64": 2.14, "C87–W64": 2.53, "C87–W65": 2.53, "C88–W65": 2.2, "C89–W65": 2.62, "C89–W69": 2.57, "C89–W70": 2.44, "C90–W69": 2.18, "C91–W64": 2.6, "C91–W69": 2.42}, "other_bonds_since_the_reactants": "W67–H121, W68–H121 and W84–H121 formed"}, {"state": "the path's end", "is": "a minimum", "energy_eV": 1.11, "lengths_Å": {"H122–S85": 1.36, "H121–H122": 2.67, "H121–W64": 2.16, "S85–W64": 3.52, "S85–W81": 4.04, "S85–W84": 4.06, "C86–W64": 2.17, "C87–W64": 2.6, "C87–W65": 2.49, "C88–W65": 2.21, "C89–W65": 2.61, "C89–W69": 2.63, "C89–W70": 2.39, "C90–W69": 2.22, "C91–W64": 2.66, "C91–W69": 2.47}, "bonded_neighbours_Å": {"W64": "H121 2.16, C86 2.17, C87 2.60, C91 2.66, 10 W at 2.71 to 3.24", "W65": "C88 2.21, C87 2.49, C89 2.61, 10 W at 2.73 to 3.18", "W69": "C90 2.22, C91 2.47, C89 2.63, 10 W at 2.69 to 3.18", "W70": "C89 2.39, 10 W at 2.66 to 3.19", "W81": "S109 2.49, 10 W at 2.70 to 3.16", "W84": "H121 1.81, 10 W at 2.64 to 3.16", "S85": "H122 1.36, C86 1.80", "C86": "C87 1.47, C91 1.48, S85 1.80, W64 2.17", "C87": "H92 1.09, C88 1.43, C86 1.47, W65 2.49, W64 2.60", "C88": "H93 1.08, C87 1.43, C89 1.47, W65 2.21", "C89": "H94 1.11, C90 1.46, C88 1.47, W70 2.39, W65 2.61, W69 2.63", "C90": "H95 1.08, C91 1.43, C89 1.46, W69 2.22", "C91": "H96 1.09, C90 1.43, C86 1.48, W69 2.47, W64 2.66", "H121": "W84 1.81, W68 1.98, W64 2.16", "H122": "S85 1.36"}, "bader_charges_e": {"W64": 0.46, "W65": 0.33, "W69": 0.32, "W70": 0.17, "W81": 0.16, "W84": 0.19, "S85": -0.01, "C86": -0.31, "C87": -0.19, "C88": -0.21, "C89": -0.3, "C90": -0.2, "C91": -0.2, "H121": -0.48, "H122": -0.01}, "work_function_eV": 3.82, "dipole_e_Å": 1.01, "other_bonds_since_the_reactants": "W68–H121 and W84–H121 formed"}, {"state": "the surface after the step", "is": "a minimum", "lengths_Å": {"H121–W64": 2.04}, "bonded_neighbours_Å": {"W64": "H121 2.04, 10 W at 2.70 to 3.15", "W65": "10 W at 2.66 to 3.16", "W69": "10 W at 2.68 to 3.15", "W70": "10 W at 2.65 to 3.17", "W81": "S109 2.49, 10 W at 2.71 to 3.17", "W84": "H121 1.91, 10 W at 2.66 to 3.17", "H121": "W84 1.91, W64 2.04, W68 2.04"}, "bader_charges_e": {"W64": 0.07, "W65": -0.06, "W69": -0.06, "W70": -0.02, "W81": 0.15, "W84": 0.17, "H121": -0.51}, "work_function_eV": 3.86, "dipole_e_Å": 0.97, "other_bonds_since_the_reactants": "W68–H121 and W84–H121 formed"}, {"state": "the leaving gas", "is": "a molecule of C₆H₆S", "lengths_Å": {"H122–S85": 1.34}, "bonded_neighbours_Å": {"S85": "H122 1.34, C86 1.76", "C86": "C91 1.39, C87 1.40, S85 1.76", "C87": "H92 1.08, C88 1.39, C86 1.40", "C88": "H93 1.08, C87 1.39, C89 1.39", "C89": "H94 1.08, C90 1.39, C88 1.39", "C90": "H95 1.08, C91 1.39, C89 1.39", "C91": "H96 1.08, C90 1.39, C86 1.39", "H122": "S85 1.34"}, "bader_charges_e": {"S85": 0.1, "C86": -0.15, "C87": 0.0, "C88": 0.0, "C89": -0.01, "C90": -0.01, "C91": 0.01, "H122": -0.04}, "homo_lumo_gap_eV": {"r²SCAN+rVV10": 4.36}}, {"state": "the products together on the surface", "bonded_neighbours_Å": {"W64": "C86 2.14, C87 2.52, C91 2.60, 10 W at 2.70 to 3.21", "W65": "C88 2.20, C87 2.53, C89 2.62, 10 W at 2.73 to 3.18", "W69": "C90 2.18, C91 2.42, C89 2.57, 10 W at 2.69 to 3.18", "W70": "C89 2.44, 10 W at 2.66 to 3.20", "W81": "S109 2.49, 10 W at 2.69 to 3.17", "W84": "H121 2.04, 10 W at 2.65 to 3.19", "S85": "H122 1.36, C86 1.79", "C86": "C87 1.48, C91 1.49, S85 1.79, W64 2.14", "C87": "H92 1.09, C88 1.44, C86 1.48, W64 2.52, W65 2.53", "C88": "H93 1.08, C87 1.44, C89 1.47, W65 2.20", "C89": "H94 1.11, C90 1.47, C88 1.47, W70 2.44, W69 2.57, W65 2.62", "C90": "H95 1.08, C91 1.44, C89 1.47, W69 2.18", "C91": "H96 1.09, C90 1.44, C86 1.49, W69 2.42, W64 2.60", "H121": "W68 1.88, W84 2.04, W67 2.05", "H122": "S85 1.36"}, "bader_charges_e": {"W64": 0.38, "W65": 0.36, "W69": 0.35, "W70": 0.16, "W81": 0.17, "W84": 0.15, "S85": -0.03, "C86": -0.31, "C87": -0.2, "C88": -0.22, "C89": -0.3, "C90": -0.21, "C91": -0.24, "H121": -0.49, "H122": -0.01}, "work_function_eV": 3.8, "dipole_e_Å": 1.03}], "vibrations_at_its_top": {"method": "r²SCAN+rVV10, harmonic, with imaginary wavenumbers written as negative", "moving_atoms": "C6H7S", "zero_point_energy_less_the_reactants_eV": 0.08, "wavenumbers_per_cm": [3163, 3133, 3119, 2981, 2886, 1884, 1399, 1375, 1343, 1322, 1309, 1254, 1222, 1098, 1071, 1022, 965, 954, 920, 918, 888, 872, 856, 853, 765, 729, 693, 658, 615, 559, 542, 529, 399, 357, 310, 273, 246, 239, 150, 130, 97, -34]}, "positions_Å": {"saddle 2": "W64 2.29 3.82 12.71; W65 2.15 6.54 12.76; W67 5.20 -0.54 12.66; W68 5.01 2.19 12.63; W69 4.87 4.91 12.68; W70 4.67 7.65 12.64; W81 -0.19 2.74 12.65; W84 2.44 1.09 12.68; S85 2.03 2.31 15.70; C86 2.59 3.77 14.84; C87 1.88 5.05 14.88; C88 2.53 6.34 14.92; C89 3.97 6.34 14.61; C90 4.75 5.13 14.85; C91 4.06 3.87 14.68; H92 0.86 4.99 15.25; H93 2.12 7.11 15.56; H94 4.50 7.27 14.90; H95 5.68 5.18 15.41; H96 4.60 2.97 15.01; H121 4.21 0.86 13.70; H122 1.17 1.80 14.70", "the surface after the step": "W64 2.32 3.84 12.67; W65 2.16 6.56 12.62; W68 5.00 2.20 12.64; W69 4.84 4.93 12.64; W70 4.66 7.62 12.63; W81 -0.17 2.75 12.68; W84 2.48 1.11 12.64; H121 3.31 2.43 13.75"}}], "rates": {"about": "Rates are by transition-state theory, from each named method's energies on r²SCAN+rVV10's structures, with a value for each temperature. The spread is the range of the methods' logarithms. rev-vdW-DF2 and optB88-vdW are close kin, so their agreement shows little. Gases are ideal, with their translation, rigid rotation, symmetry number and spin. Calculated vibrations are r²SCAN+rVV10's harmonic ones, of the whole molecule and of the surface's light atoms that it engages. A small imaginary one counts as real, and any under 50 cm⁻¹ is raised to that. Every site is taken to cover 0.2 nm², to match the calculated one, to ignore its neighbours and to trap each molecule that strikes it while it's empty. Desorption follows from that by detailed balance. “At once” marks a constant over kT/h, about 10¹³ s⁻¹, where this theory fails and no spread is given. A reaction's rate is how fast an unreacted site is converted for good, if that were its only reaction. A layer's group that leaves as a molecule counts as lost only once it's in the gas. The rate includes the wait for a molecule, so it can't exceed the collisions, and methods that all reach that limit may still differ on the barrier. Tunnelling, other conformers and a weakly bound molecule's free gliding are left out, so the spread isn't the whole error. These are single steps on an ideal face, and not rates of growth.", "celsius": [150, 250, 350, 450], "gas_pressure_Pa": 10, "log10_collisions_with_a_site_per_second": [5.3, 5.2, 5.2, 5.1], "the_whole_molecule": {"vibrations": "calculated", "entropy_of_adsorption_J_per_mol_K_at_250_C_and_1_bar": -65, "desorption": {"log10_prefactor_per_second_at_250_C": 12.4, "log10_rate_constant_per_second": {"r²SCAN+rVV10": [12.7, 12.6, 12.6, 12.5], "rev-vdW-DF2": [12.7, 12.6, 12.6, 12.5], "optB88-vdW": [12.5, 12.5, 12.4, 12.4], "spread": [0.2, 0.1, 0.2, 0.1]}}, "log10_share_of_sites_taken_if_it_did_not_react": {"r²SCAN+rVV10": [-7.4, -7.4, -7.4, -7.4], "rev-vdW-DF2": [-7.4, -7.4, -7.4, -7.4], "optB88-vdW": [-7.2, -7.2, -7.3, -7.3], "spread": [0.2, 0.2, 0.1, 0.1]}}, "reactions": [{"equation": "C₆H₅S* + H₂ → PhSH + H*", "note": "Its path passes through a minimum at -1.26 eV in r²SCAN+rVV10, and its rate includes the wait there, with another state's vibrations standing in for that minimum's.", "vibrations": "calculated", "over_its_transition_state_from_the_bound_molecule": {"log10_prefactor_per_second_at_250_C": 10.0, "arrhenius_activation_energy_eV_at_250_C": {"r²SCAN+rVV10": 0.95, "rev-vdW-DF2": 0.97, "optB88-vdW": 0.96}, "log10_rate_constant_per_second": {"r²SCAN+rVV10": [-1.3, 0.9, 2.4, 3.4], "rev-vdW-DF2": [-1.5, 0.7, 2.2, 3.3], "optB88-vdW": [-1.4, 0.8, 2.2, 3.3], "spread": [0.2, 0.2, 0.2, 0.1]}}, "log10_reverse_rate_constant_per_second": {"r²SCAN+rVV10": [12.3, 12.3, 12.3, 12.3], "rev-vdW-DF2": [12.5, 12.4, 12.4, 12.4], "optB88-vdW": [12.2, 12.2, 12.2, 12.2], "spread": [0.3, 0.2, 0.2, 0.2]}, "desorption_of_its_by_product": {"log10_prefactor_per_second_at_250_C": 19.0, "arrhenius_activation_energy_eV_at_250_C": {"r²SCAN+rVV10": 3.06, "rev-vdW-DF2": 2.7, "optB88-vdW": 2.47}, "log10_rate_constant_per_second": {"r²SCAN+rVV10": [-17.5, -10.5, -5.8, -2.4], "rev-vdW-DF2": [-13.2, -7.0, -2.9, 0.1], "optB88-vdW": [-10.5, -4.9, -1.1, 1.7], "spread": [7.0, 5.6, 4.7, 4.1]}}, "log10_chance_that_a_colliding_molecule_reacts_before_it_leaves": {"r²SCAN+rVV10": [-43.7, -34.5, -28.3, -23.8], "rev-vdW-DF2": [-39.9, -31.4, -25.7, -21.6], "optB88-vdW": [-36.6, -28.8, -23.5, -19.7], "spread": [7.1, 5.7, 4.8, 4.1]}, "log10_rate_per_site_per_second": {"r²SCAN+rVV10": [-42.9, -30.8, -23.2, -18.7], "rev-vdW-DF2": [-36.7, -26.3, -20.5, -16.4], "optB88-vdW": [-32.6, -23.6, -18.3, -14.5], "spread": [10.3, 7.2, 4.9, 4.2]}}]}, "notes_on_the_results": {"doubts": ["The layer is crowded, in that its weakest molecule gains 0.3 eV less than a lone one in r²SCAN+rVV10. Any one molecule's loss can relieve that, so a fast loss may only thin the layer."]}, "run_times": ["r²SCAN+rVV10 relaxation, with the learned potential PET-MAD choosing the steps, 6 runs (109 to 122 atoms): 178 to 353 s each on 16 vCPUs (AMD EPYC, Intel Xeon).", "r²SCAN+rVV10 single point, with a search for lower electronic states, 12 runs (109 to 122 atoms): 781 to 2,429 s each on 16 vCPUs (AMD EPYC, Intel Xeon).", "r²SCAN+rVV10 relaxation of a molecule in the DFT code, with the learned potential PET-MAD choosing the steps, 2 runs (2 to 13 atoms): 15 to 65 s each on 8 vCPUs (AMD EPYC, Intel Xeon).", "r²SCAN+rVV10 single point of a molecule in the DFT code, with a search for lower electronic states, 2 runs (2 to 13 atoms): 15 to 114 s each on 8 vCPUs (AMD EPYC, Intel Xeon).", "search for the step's paths with the learned potential PET-MAD and D3(BJ) (122 atoms): 4,172 s on 32 vCPUs (AMD EPYC).", "r²SCAN+rVV10 search for saddles and their ends in the DFT code, with the learned potential PET-MAD choosing the steps (122 atoms): 15,800 s on 16 vCPUs (Intel Xeon).", "anneals by molecular dynamics, and relaxations with a learned potential, and not DFT (109 atoms): 59 s on one shared H100.", "rev-vdW-DF2 single point of a molecule in the DFT code, with a search for lower electronic states, 2 runs (2 to 13 atoms): 9 to 20 s each on 8 vCPUs (AMD EPYC).", "optB88-vdW single point of a molecule in the DFT code, with a search for lower electronic states, 2 runs (2 to 13 atoms): 10 to 17 s each on 8 vCPUs (AMD EPYC).", "RPBE single point of a molecule in the DFT code, with a search for lower electronic states, 2 runs (2 to 13 atoms): 5 to 10 s each on 8 vCPUs (AMD EPYC).", "rev-vdW-DF2 single point, with a search for lower electronic states, 2 runs (120 to 122 atoms): 410 to 604 s each on 16 vCPUs (AMD EPYC, Intel Xeon).", "optB88-vdW single point, with a search for lower electronic states, 2 runs (120 to 122 atoms): 524 to 695 s each on 16 vCPUs (AMD EPYC).", "RPBE single point, with a search for lower electronic states, 2 runs (120 to 122 atoms): 347 to 603 s each on 16 vCPUs (AMD EPYC).", "rev-vdW-DF2 single points on 6 structures in the DFT code, with a search for lower electronic states (122 atoms): 4,190 s on 16 vCPUs (Intel Xeon).", "optB88-vdW single points on 6 structures in the DFT code, with a search for lower electronic states (122 atoms): 2,273 s on 16 vCPUs (AMD EPYC).", "RPBE single points on 6 structures in the DFT code, with a search for lower electronic states (122 atoms): 2,753 s on 16 vCPUs (AMD EPYC).", "r²SCAN+rVV10 force constants by finite differences in the DFT code, 6 runs (109 to 122 atoms): 739 to 8,069 s each on 16 vCPUs (AMD EPYC, Intel Xeon).", "r²SCAN+rVV10 force constants by finite differences in the DFT code, 2 runs (2 to 13 atoms): 29 to 371 s each on 8 vCPUs (AMD EPYC)."]}